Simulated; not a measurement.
{"formula": "CsAuSiH6", "space_group": "P1", "property": "Bader charges", "method": {"name": "r²SCAN, with Bader's analysis of the density", "program": "our DFT code", "known_error": "In our tests on over 100 crystals, our DFT code's and VASP's mean charges of an element differed by 0.01 e in the median, and by about 0.3 e at most, in perchlorates, where our DFT code's match a calculation with all the electrons."}, "notes": ["Sites are numbered by element in the order of the structure's list, and are given only where an element's atoms differ by 0.05 e or more.", "A Bader charge is not an oxidation state: in a salt it's usually smaller, and in an alloy it also counts how the atoms share the space.", "Our own script averages the atoms' charges, and gives any maximum of the density on a bond between two like atoms of a non-metal or metalloid to those atoms.", "The values leave out spin–orbit coupling.", "The remaining notes are on the crystal's structure and ground state.", "The gap in r²SCAN is typically 20 to 30% too narrow, by our tests.", "With spin–orbit coupling a gap in r²SCAN is usually too narrow, so it needn't be nearer the real one than the gap without."], "values": {"mean_charges_e": {"Cs": 0.85, "Au": -0.2, "Si": 2.76, "H": -0.57}, "charges_of_unlike_sites_e": {"H1": -0.69, "H2": -0.7, "H3": -0.7, "H4": -0.32, "H5": -0.28, "H6": -0.71}, "mean_basin_volumes_Å3": {"Cs": 38.6, "Au": 37.0, "Si": 6.3, "H": 12.0}}, "structure": {"cell": {"a": 4.723, "b": 5.08, "c": 6.897, "alpha": 100.78, "beta": 108.44, "gamma": 89.2}, "sites": [["Cs", "1a", 0, 0, 0], ["Au", "1a", 0.6486, 0.6782, 0.2813], ["Si", "1a", 0.2393, 0.4104, 0.6235], ["H", "1a", 0.1376, 0.3662, 0.3942], ["H", "1a", 0.4151, 0.6693, 0.7084], ["H", "1a", 0.4267, 0.1883, 0.6943], ["H", "1a", 0.4655, 0.4562, 0.0735], ["H", "1a", 0.8305, 0.9056, 0.4839], ["H", "1a", 0.9806, 0.4213, 0.7025]], "relaxed_in": "r²SCAN", "starting_structure": "a calculated one from the Alexandria database"}, "ground_state": {"method": "r²SCAN", "program": "our DFT code", "energy_above_hull_meV_per_atom": 44, "magnetic_order": "none"}, "run_times": {"this_property": ["Our DFT code, r²SCAN single point with Bader charges (9 atoms, 280 k-points): 9 s on 16 vCPUs (Intel Xeon)."]}}